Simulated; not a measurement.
{"formula": "AgTiO(PO4)", "space_group": "Pna2_1", "property": "Bader charges", "method": {"name": "r²SCAN, with Bader's analysis of the density", "program": "our DFT code", "known_error": "In our tests on over 100 crystals, our DFT code's and VASP's mean charges of an element differed by 0.01 e in the median, and by about 0.3 e at most, in perchlorates, where our DFT code's match a calculation with all the electrons."}, "notes": ["Sites are numbered by element in the order of the structure's list, and are given only where an element's atoms differ by 0.05 e or more.", "A Bader charge is not an oxidation state: in a salt it's usually smaller, and in an alloy it also counts how the atoms share the space.", "Our own script averages the atoms' charges, and gives any maximum of the density on a bond between two like atoms of a non-metal or metalloid to those atoms.", "The remaining notes are on the crystal's structure and ground state.", "r²SCAN puts Cu's and Ag's filled d levels too high, so such a compound's gap is typically 0.8 to 1.5 eV too narrow, and can close."], "values": {"mean_charges_e": {"Ag": 0.76, "Ti": 2.39, "P": 3.88, "O": -1.41}, "charges_of_unlike_sites_e": {"O1": -1.48, "O2": -1.5, "O3": -1.45, "O4": -1.47, "O5": -1.49, "O6": -1.48, "O7": -1.09, "O8": -1.47, "O9": -1.48, "O10": -1.14}, "mean_basin_volumes_Å3": {"Ag": 22.2, "Ti": 6.9, "P": 2.7, "O": 14.2}}, "structure": {"cell": {"a": 12.517, "b": 6.296, "c": 10.52}, "sites": [["Ag", "4a", 0.1117, 0.2478, 0], ["Ag", "4a", 0.1575, 0.8189, 0.3162], ["Ti", "4a", 0.1297, 0.5376, 0.6023], ["Ti", "4a", 0.2184, 0.7955, 0.8734], ["P", "4a", 0.026, 0.3469, 0.3313], ["P", "4a", 0.1834, 0.0436, 0.6046], ["O", "4a", 0.0106, 0.4181, 0.1923], ["O", "4a", 0.0332, 0.5414, 0.4202], ["O", "4a", 0.0659, 0.802, 0.8738], ["O", "4a", 0.1078, 0.2337, 0.6077], ["O", "4a", 0.1215, 0.8469, 0.5615], ["O", "4a", 0.1291, 0.2154, 0.3395], ["O", "4a", 0.2021, 0.5621, 0.7432], ["O", "4a", 0.2233, 0.5802, 0.0106], ["O", "4a", 0.2322, 0.0122, 0.7375], ["O", "4a", 0.2487, 0.0056, 0.9886]], "relaxed_in": "r²SCAN", "starting_structure": "a calculated one from the Materials Project"}, "ground_state": {"method": "r²SCAN", "program": "our DFT code", "energy_above_hull_meV_per_atom": 17, "magnetic_order": "none"}, "run_times": {"this_property": ["Our DFT code, r²SCAN single point with Bader charges (64 atoms, 54 k-points): 78 s on 16 vCPUs (AMD EPYC)."]}}